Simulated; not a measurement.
{"formula": "BaTe", "space_group": "Pm-3m", "property": "surface energy and band edges", "of": {"face": "(3 2 1)", "termination": "half a plane of BaTe, with BaTe at 1.13 Å beneath it as cut"}, "method": {"name": "r²SCAN+rVV10 on a slab", "program": "dft"}, "notes": ["The cut leaves half of one plane on each side, and a face that ends in a whole plane can have very different values.", "The cut breaks 18.1 Ba–Te (3.65 Å) bonds per nm², for the two new faces together.", "The slab is bare and stoichiometric. A learned potential (PET-OMat) chose its cut and starting positions, from which r²SCAN+rVV10 relaxed it, with its middle held.", "The values leave out spin–orbit coupling.", "The remaining notes are on the crystal's structure and ground state.", "A real form can lie above another if it is made at high pressure or temperature. DFT can also misrank two forms, as r²SCAN puts rutile above anatase, and hcp Co above bcc.", "Without spin–orbit coupling, a narrow gap in r²SCAN+rVV10 of a compound of Sb, Te, Hg or Tl can be too wide as well as too narrow."], "caution": "Some of these results are doubtful; see the notes after them.", "values": {"surface_energy_J_per_m2": null, "ionisation_energy_eV": null, "electron_affinity_eV": null}, "structure": {"cell": {"a": 4.211}, "sites": [["Ba", "1a", 0, 0, 0], ["Te", "1b", 0.5, 0.5, 0.5]], "relaxed_in": "r²SCAN+rVV10", "starting_structure": "a calculated one from the Materials Project", "slab": {"atoms": 76, "thickness_A": 21.4, "surface_cell": {"a": 7.29, "b": 18.35, "gamma": 97.6}}}, "ground_state": {"method": "r²SCAN+rVV10", "program": "dft", "energy_above_hull_meV_per_atom": 140, "magnetic_order": "none"}, "notes_on_the_results": {"notes": ["More than 3.5 Å below the face, neighbouring atoms move 0.6 Å against each other as the slab relaxes, so it may no longer be a piece of this crystal. So its figures are unreliable, and none is given as a value.", "The remaining notes are on the crystal's structure and ground state.", "The crystal lies 140 meV per atom above another structure of this formula, a measured one (COD 9008602) in space group Fm-3m."], "on_the_method": {"known_error": "None applies, since it gives no value."}}, "run_times": {"this_property": ["The learned potential PET-OMat, first guess at the structure, which DFT may not use (2 atoms): 10 s on 4 vCPUs (AMD EPYC).", "The learned potential PET-OMat, screening and relaxations of candidate slabs, 3 runs (at most 128 atoms): from 19 s (1 face) to 55 s (8 faces) on 16 vCPUs, summing to 96 s.", "r²SCAN+rVV10 relaxation in a fixed cell (28 atoms, 6 k-points, cell with vacuum, 4 steps): 96 s on 4 vCPUs (Intel Xeon Platinum 8259CL).", "r²SCAN+rVV10 single point, 3 runs: from 6 s (2 atoms, 198 k-points) to 38 s (28 atoms, 9 k-points, cell with vacuum) on 4 vCPUs (Intel Xeon), summing to 56 s.", "r²SCAN+rVV10 relaxation in a fixed cell, 6 runs (cell with vacuum): from 10 s (14 atoms, 24 k-points, 2 steps) to 2.5 min (76 atoms, 3 k-points, 10 steps) on 16 vCPUs (AMD EPYC), summing to 4.4 min.", "r²SCAN+rVV10 relaxation in a fixed cell (10 atoms, 12 k-points, cell with vacuum, 5 steps): 19 s on 4 vCPUs (AMD EPYC).", "r²SCAN+rVV10 single point, 4 runs (cell with vacuum): from 11 s (28 atoms, 4 k-points) to 65 s (76 atoms, 6 k-points) on 16 vCPUs (AMD EPYC), summing to 2.4 min.", "r²SCAN+rVV10 single point, 8 runs: from 7 s (4 atoms, 96 k-points) to 42 s (24 atoms, 16 k-points, cell with vacuum) on 4 vCPUs (AMD EPYC), summing to 2.4 min.", "r²SCAN+rVV10 single point with band energies, 4 runs (cell with vacuum): from 17 s (14 atoms, 35 k-points, bands at 33 k-points) to 3.1 min (76 atoms, 6 k-points, bands at 11 k-points) on 16 vCPUs, summing to 5.6 min.", "r²SCAN+rVV10 single point with band energies, 2 runs (2 atoms, bands at 1 k-point): 4 s (256 k-points) and 4 s (5×5×5 k-mesh) on 4 vCPUs (AMD EPYC).", "HSE06 single point (2 atoms, 256 k-points): 12 s on 16 vCPUs (AMD EPYC).", "HSE06 single point, 3 runs (cell with vacuum): from 17 s (10 atoms, 12 k-points) to 45 s (28 atoms, 4 k-points) on 16 vCPUs (AMD EPYC), summing to 88 s.", "Together these used 4.5 vCPU-hours.", "These runs were for 4 cuts of its faces together."]}}